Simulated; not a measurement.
{"formula": "Sr2CaZn6", "space_group": "P6/mmm", "property": "Bader charges", "method": {"name": "r²SCAN, with Bader's analysis of the density", "program": "our DFT code", "known_error": "In our tests on over 100 crystals, our DFT code's and VASP's mean charges of an element differed by 0.01 e in the median, and by about 0.3 e at most, in perchlorates, where our DFT code's match a calculation with all the electrons."}, "notes": ["A Bader charge is not an oxidation state: in a salt it's usually smaller, and in an alloy it also counts how the atoms share the space.", "Our own script averages the atoms' charges, and gives any maximum of the density on a bond between two like atoms of a non-metal or metalloid to those atoms.", "Electrons between the atoms, as in an electride, count as an atom's unless the density has a maximum there."], "values": {"mean_charges_e": {"Sr": 1.34, "Ca": 1.4, "Zn": -0.68}, "mean_basin_volumes_Å3": {"Sr": 20.3, "Ca": 15.7, "Zn": 26.6}}, "structure": {"cell": {"a": 7.702, "c": 4.202}, "sites": [["Sr", "2c", "1/3", "2/3", 0], ["Ca", "1a", 0, 0, 0], ["Zn", "6k", 0.3293, 0, 0.5]], "relaxed_in": "r²SCAN", "starting_structure": "a calculated one from the Alexandria database"}, "ground_state": {"method": "r²SCAN", "program": "our DFT code", "energy_above_hull_meV_per_atom": 18, "magnetic_order": "none"}, "repeats": [{"of": "Bader's analysis", "report": ["The program critic2 divided VASP's r²SCAN density of our DFT code's structure among the atoms by Bader's method.", "Bader charges, in e, as each element's mean: Sr +1.33, Ca +1.40 and Zn −0.68."]}], "run_times": {"this_property": ["Our DFT code, r²SCAN single point with Bader charges (9 atoms, 588 k-points): 26 s on 4 vCPUs (AMD EPYC)."]}}